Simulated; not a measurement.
{"formula": "CuCdVO4", "space_group": "Cmcm", "property": "electronic permittivity and Born charges", "method": {"name": "HSE06 perturbation theory, with the ions held, on the structure from r²SCAN", "program": "dft", "known_error": "In our tests of HSE06 on 19 crystals without moments, the electronic permittivity was typically 2% from the measured one, and at worst 35% too low."}, "notes": ["The indices and the reflectance, at normal incidence, hold well below the gap and above the vibrations, and the polarisability is by Clausius and Mossotti's relation. A single permittivity is a mean over directions, and the single index and the reflectance follow from the mean electronic permittivity. The principal indices are listed lowest first, and the birefringence is their spread.", "Tensors have x along a and y in the plane of a and b, and a Born tensor is that of the atom at its site's listed position, with a row for each direction of the field. An element's sites are numbered in the structure's order.", "The structure's stability wasn't tested in HSE06.", "The remaining notes are on the crystal's structure and ground state.", "r²SCAN binds monovalent Cu in oxides too weakly against divalent Cu and the metal, by about 0.1 eV for each Cu atom in our test against measurement. So it makes Cu₂O unstable against CuO and Cu, though the real one is stable.", "r²SCAN puts Cu's and Ag's filled d levels too high, so such a compound's gap is typically 0.8 to 1.5 eV too narrow, and can close."], "caution": "Some of these results are doubtful; see the notes after them.", "structure": {"cell": {"a": 5.982, "b": 8.996, "c": 6.492}, "sites": [["Cu", "4c", 0, 0.3075, 0.25], ["Cd", "4a", 0, 0, 0], ["V", "4c", 0, 0.6344, 0.25], ["O", "8f", 0, 0.2585, 0.5323], ["O", "8g", 0.2333, 0.5174, 0.25]], "relaxed_in": "r²SCAN", "starting_structure": "a measured one from the Crystallography Open Database"}, "values": {"electronic_permittivity": 4.77, "refractive_index": 2.18, "principal_refractive_indices": [2.079, 2.106, 2.357], "birefringence": 0.278, "reflectance_below_the_gap": 0.138, "electronic_polarisability_Å3_per_formula_unit": 11.6, "electronic_permittivity_tensor": [[4.32, 0, 0], [0, 4.43, 0], [0, 0, 5.56]], "born_charges_e": [{"site": "Cu", "mean": 0.81, "tensor": [[0.82, 0, 0], [0, 1.0, 0], [0, 0, 0.6]]}, {"site": "Cd", "mean": 2.84, "tensor": [[3.16, 0, 0], [0, 2.91, 0.7], [0, -0.47, 2.45]]}, {"site": "V", "mean": 4.14, "tensor": [[4.28, 0, 0], [0, 3.62, 0], [0, 0, 4.53]]}, {"site": "O1", "mean": -1.81, "tensor": [[-0.9, 0, 0], [0, -1.92, -0.83], [0, -1.63, -2.62]]}, {"site": "O2", "mean": -2.08, "tensor": [[-3.23, 0.95, 0], [0.93, -1.85, 0], [0, 0, -1.16]]}]}, "ground_state": {"method": "r²SCAN", "program": "dft", "energy_above_hull_meV_per_atom": 27, "magnetic_order": "none"}, "notes_on_the_results": {"notes": ["Where the gap without exact exchange is narrow or closed, as it is here, HSE06's electronic permittivity can be far off."]}, "run_times": {"this_property": ["HSE06 single point (14 atoms, 48 k-points): 16 s on 16 vCPUs (Intel Xeon).", "HSE06 DFPT permittivity and Born charges with their ground state (14 atoms, 48 k-points, further k-points of its own for the field's response): 94 s on 16 vCPUs (Intel Xeon).", "Together these used 29 vCPU-minutes."]}}